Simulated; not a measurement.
{"formula": "BiP5", "space_group": "P2_1/m", "property": "band gap", "method": {"name": "HSE06, without phonons or spin–orbit coupling, but for the values that name the coupling", "program": "dft", "known_error": "In our tests HSE06 closed several narrow gaps, of up to 0.3 eV, and an optical one of 0.75 eV. A zero can also be false where the real crystal has a lower symmetry."}, "caution": "The crystal's structure or ground state is in some doubt; see the notes after the results.", "values": {"band_gap_eV": 0.0, "band_gap_with_spin_orbit_eV": 0.0}, "structure": {"cell": {"a": 5.068, "b": 9.592, "c": 5.591, "beta": 101.73}, "sites": [["Bi", "2e", 0.0215, 0.25, 0.4153], ["P", "2e", 0.3221, 0.25, 0.8982], ["P", "4f", 0.2961, 0.5193, 0.4002], ["P", "4f", 0.37, 0.585, 0.0455]], "relaxed_in": "r²SCAN", "starting_structure": "a calculated one from the Open Quantum Materials Database"}, "ground_state": {"method": "r²SCAN", "program": "dft", "energy_above_hull_meV_per_atom": 55, "band_gap_eV": 0.0, "band_gap_with_spin_orbit_eV": 0.0, "magnetic_order": "none"}, "notes_on_the_results": {"notes": ["The bands touch, cross or nearly do, so any gap is under 0.05 eV.", "The band edges aren't followed once the gap has closed, so how far the bands overlap or have crossed is unknown.", "When HSE06 is made self-consistent with spin–orbit coupling, any gap is still under 0.05 eV.", "The remaining notes are on the crystal's structure and ground state.", "The ground state's bands, in r²SCAN, touch or overlap only slightly, and that functional can close a real gap.", "Spin–orbit coupling takes the ground state's density of states at the Fermi level from 0.03 to 0.08 per eV per atom. The coupling's change in the states at the Fermi level is only rough, above all near a band's edge, since its tetrahedra aren't corrected for the bands' curvature."]}, "run_times": {"this_property": ["HSE06 single point with band energies (12 atoms, 72 k-points, bands at 5 k-points): 27 s on 16 vCPUs (Intel Xeon).", "HSE06+SOC single point with band energies (12 atoms, 72 k-points, bands at 2 k-points): 19 min on 32 vCPUs (AMD EPYC).", "Together these used 10 vCPU-hours."]}}